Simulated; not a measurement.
{"formula": "C7H5CdN3S2", "space_group": "P2_1/c", "property": "Bader charges", "method": {"name": "r²SCAN+rVV10, with Bader's analysis of the density", "program": "our DFT code", "known_error": "In our tests on over 100 crystals, our DFT code's and VASP's mean charges of an element differed by 0.01 e in the median, and by about 0.3 e at most, in perchlorates, where our DFT code's match a calculation with all the electrons."}, "notes": ["Sites are numbered by element in the order of the structure's list, and are given only where an element's atoms differ by 0.05 e or more.", "A Bader charge is not an oxidation state: in a salt it's usually smaller, and in an alloy it also counts how the atoms share the space.", "Our own script averages the atoms' charges, and gives any maximum of the density on a bond between two like atoms of a non-metal or metalloid to those atoms.", "The remaining notes are on the crystal's structure and ground state.", "The gap in r²SCAN+rVV10 is typically 20 to 30% too narrow, by our tests."], "structure": {"cell": {"a": 5.938, "b": 12.078, "c": 13.427, "beta": 102.74}, "sites": [["Cd", "4e", 0.1279, 0.1579, 0.0233], ["C", "4e", 0.0401, 0.0248, 0.6661], ["C", "4e", 0.1666, 0.6483, 0.1126], ["C", "4e", 0.1837, 0.0046, 0.382], ["C", "4e", 0.2184, 0.5486, 0.1637], ["C", "4e", 0.2205, 0.1061, 0.4306], ["C", "4e", 0.3202, 0.7177, 0.3644], ["C", "4e", 0.4438, 0.5818, 0.5932], ["N", "4e", 0.0485, 0.1767, 0.4338], ["N", "4e", 0.1486, 0.6934, 0.3883], ["N", "4e", 0.3806, 0.1098, 0.9243], ["H", "4e", 0.0737, 0.1032, 0.7057], ["H", "4e", 0.3008, 0.7083, 0.1093], ["H", "4e", 0.3276, 0.5501, 0.8807], ["H", "4e", 0.3949, 0.5302, 0.2018], ["H", "4e", 0.3922, 0.1326, 0.4693], ["S", "4e", 0.2014, 0.5446, 0.6233], ["S", "4e", 0.4451, 0.2465, 0.6719]], "relaxed_in": "r²SCAN+rVV10", "starting_structure": "a measured one from the Crystallography Open Database"}, "values": {"mean_charges_e": {"Cd": 1.24, "C": 0.31, "N": -1.38, "H": 0.08, "S": 0.16}, "charges_of_unlike_sites_e": {"C1": -0.02, "C2": 0.54, "C3": -0.02, "C4": -0.01, "C5": 0.53, "C6": 0.57, "C7": 0.6, "N1": -1.34, "N2": -1.41, "N3": -1.39}, "mean_basin_volumes_Å3": {"Cd": 15.7, "C": 10.8, "N": 18.3, "H": 6.2, "S": 27.5}}, "ground_state": {"method": "r²SCAN+rVV10", "program": "our DFT code", "energy_above_hull_meV_per_atom": 251, "magnetic_order": "none"}, "run_times": {"this_property": ["Our DFT code, r²SCAN+rVV10 single point with Bader charges (72 atoms, 48 k-points): 54 s on 16 vCPUs (AMD EPYC)."]}}